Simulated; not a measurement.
{"formula": "Rb3Sc(BO3)2", "space_group": "P-3m1", "property": "electric field gradients and quadrupole couplings", "method": {"name": "r²SCAN", "program": "dft", "known_error": "In our tests on 74 crystals, 83 quadrupole couplings of various elements lay typically 10% from the measured ones, and within 25% four times in five, though small ones can be far off."}, "notes": ["The gradients are for atoms at rest. Vzz is the tensor's principal value of largest size. A coupling is the size of eQVzz/h, for the isotope's tabulated quadrupole moment Q (Stone, IAEA, INDC(NDS)-0833, 2021). A site's number counts its element's sites in the structure's order.", "The remaining notes are on the crystal's structure and ground state.", "The gap in r²SCAN is typically 20 to 30% too narrow, by our tests."], "values": {"sites": {"Rb1": {"Vzz_1e21_V_per_m2": -13.0, "asymmetry": 0.0, "isotope": "87Rb", "quadrupole_coupling_size_MHz": 41.9, "highest_NQR_line_MHz": 21.0}, "Rb2": {"Vzz_1e21_V_per_m2": 14.4, "asymmetry": 0.0, "isotope": "87Rb", "quadrupole_coupling_size_MHz": 46.4, "highest_NQR_line_MHz": 23.2}, "Sc": {"Vzz_1e21_V_per_m2": 1.73, "asymmetry": 0.0, "isotope": "45Sc", "quadrupole_coupling_size_MHz": 9.2, "highest_NQR_line_MHz": 1.97}, "B": {"Vzz_1e21_V_per_m2": 2.65, "asymmetry": 0.0, "Vzz_axis": "along c", "isotope": "11B", "quadrupole_coupling_size_MHz": 2.6, "highest_NQR_line_MHz": 1.3}, "O": {"Vzz_1e21_V_per_m2": -7.4, "asymmetry": 0.66, "isotope": "17O", "quadrupole_coupling_size_MHz": 4.58, "highest_NQR_line_MHz": 1.28}}}, "structure": {"cell": {"a": 5.445, "c": 6.961}, "sites": [["Rb", "1a", 0, 0, 0], ["Rb", "2d", "1/3", "2/3", 0.2371], ["Sc", "1b", 0, 0, 0.5], ["B", "2d", "1/3", "2/3", 0.6751], ["O", "6i", 0.1861, 0.8139, 0.6773]], "relaxed_in": "r²SCAN", "starting_structure": "a calculated one from the Alexandria database"}, "ground_state": {"method": "r²SCAN", "program": "dft", "energy_above_hull_meV_per_atom": 12, "magnetic_order": "none"}, "notes_on_the_results": {"notes": ["By Löwdin's projections, B's p orbital along the axis of Vzz holds 0.59 electrons, and the two across it 0.65 each on average. These counts move charge from anions to cations, so they compare only between sites with like neighbours, and to about 0.03 electron. In our tests an imbalance of under 0.2 electron followed the gradient poorly."]}, "run_times": {"this_property": ["r²SCAN single point with electric field gradients (12 atoms, 288 k-points): 16 s on 4 vCPUs (Intel Xeon).", "r²SCAN single point (12 atoms, 288 k-points): 20 s on 4 vCPUs (Intel Xeon).", "Together these used 2.4 vCPU-minutes."]}}